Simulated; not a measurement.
{"formula": "Cd5Se4S", "space_group": "P3m1", "property": "Bader charges", "method": {"name": "r²SCAN+rVV10, with Bader's analysis of the density", "program": "our DFT code", "known_error": "In our tests on over 100 crystals, our DFT code's and VASP's mean charges of an element differed by 0.01 e in the median, and by about 0.3 e at most, in perchlorates, where our DFT code's match a calculation with all the electrons."}, "notes": ["Sites are numbered by element in the order of the structure's list, and are given only where an element's atoms differ by 0.05 e or more.", "A Bader charge is not an oxidation state: in a salt it's usually smaller, and in an alloy it also counts how the atoms share the space.", "Our own script averages the atoms' charges, and gives any maximum of the density on a bond between two like atoms of a non-metal or metalloid to those atoms."], "caution": "The crystal's structure or ground state is in some doubt; see the notes after the results.", "structure": {"cell": {"a": 4.281, "c": 34.916}, "sites": [["Cd", "1a", 0, 0, 0], ["Cd", "1a", 0, 0, 0.1952], ["Cd", "1a", 0, 0, 0.3902], ["Cd", "1a", 0, 0, 0.5934], ["Cd", "1a", 0, 0, 0.7966], ["Cd", "1b", "1/3", "2/3", 0.0934], ["Cd", "1b", "1/3", "2/3", 0.2885], ["Cd", "1b", "1/3", "2/3", 0.4918], ["Cd", "1b", "1/3", "2/3", 0.695], ["Cd", "1b", "1/3", "2/3", 0.8983], ["Se", "1a", 0, 0, 0.1193], ["Se", "1a", 0, 0, 0.3145], ["Se", "1a", 0, 0, 0.5177], ["Se", "1a", 0, 0, 0.7209], ["Se", "1a", 0, 0, 0.9241], ["Se", "1b", "1/3", "2/3", 0.4161], ["Se", "1b", "1/3", "2/3", 0.6193], ["Se", "1b", "1/3", "2/3", 0.8225], ["S", "1b", "1/3", "2/3", 0.0207], ["S", "1b", "1/3", "2/3", 0.2159]], "relaxed_in": "r²SCAN+rVV10", "starting_structure": "a calculated one from the Alexandria database"}, "values": {"mean_charges_e": {"Cd": 0.84, "Se": -0.82, "S": -0.94}, "charges_of_unlike_sites_e": {"Cd1": 0.92, "Cd2": 0.92, "Cd3": 0.82, "Cd4": 0.82, "Cd5": 0.82, "Cd6": 0.84, "Cd7": 0.84, "Cd8": 0.82, "Cd9": 0.82, "Cd10": 0.82}, "mean_basin_volumes_Å3": {"Cd": 21.8, "Se": 34.3, "S": 31.0}}, "ground_state": {"method": "r²SCAN+rVV10", "program": "our DFT code", "energy_above_hull_meV_per_atom": 5, "magnetic_order": "none"}, "notes_on_the_results": {"notes": ["The remaining notes are on the crystal's structure and ground state.", "At its size, the gap in r²SCAN+rVV10 is typically 20 to 40% too narrow, by our tests, and can be under half the real one."]}, "run_times": {"this_property": ["Our DFT code, r²SCAN+rVV10 single point with Bader charges (20 atoms, 144 k-points): 30 s on 16 vCPUs (AMD EPYC)."]}}